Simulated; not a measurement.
{"formula": "Cs2LiIrH6", "space_group": "P-3m1", "property": "band gap", "method": {"name": "HSE06, without phonons or spin–orbit coupling, but for the values that name the coupling", "program": "dft", "known_error": "In our tests on nine compounds of Pd, Pt or Ir without moments, none an oxide, fluoride or chloride, HSE06 missed the measured gap by 0.3 eV on average, either way."}, "notes": ["If this gap lies between the filled and the empty d levels of Ir, excitations within that shell can absorb light far below it.", "The change that spin–orbit coupling makes to the gap is from HSE06 made self-consistent with it."], "structure": {"cell": {"a": 6.267, "c": 4.943}, "sites": [["Cs", "2d", "1/3", "2/3", 0.24], ["Li", "1a", 0, 0, 0], ["Ir", "1b", 0, 0, 0.5], ["H", "6i", 0.1266, 0.8734, 0.6962]], "relaxed_in": "r²SCAN", "starting_structure": "a calculated one from the Alexandria database"}, "values": {"band_gap_eV": 4.45, "gap_type": "indirect", "valence_top_at": "Γ", "conduction_bottom_at": "M", "least_direct_gap_eV": 4.49, "least_direct_gap_at": "M", "band_gap_with_spin_orbit_eV": 4.12, "least_direct_gap_with_spin_orbit_eV": 4.19}, "ground_state": {"method": "r²SCAN", "program": "dft", "energy_above_hull_meV_per_atom": 0, "band_gap_eV": 3.5, "band_gap_with_spin_orbit_eV": 3.2, "magnetic_order": "none"}, "run_times": {"this_property": ["HSE06 single point with band energies, 2 runs (10 atoms, 36 k-points): 9 s (bands at 1 k-point) and 10 s (bands at 2 k-points) on 16 vCPUs (AMD EPYC).", "HSE06+SOC single point with band energies (10 atoms, 36 k-points, bands at 1 k-point): 44 s on 16 vCPUs (Intel Xeon).", "Together these used 17 vCPU-minutes."]}}